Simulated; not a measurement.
{"formula": "MgS", "space_group": "Fm-3m", "property": "a first look at the mean thermal expansion and, from orthorhombic up, each axis's", "method": {"name": "quasi-harmonic phonons in a learned potential, starting from the crystal as relaxed in r²SCAN", "program": "the learned potential PET-OMAD", "settings": {"potential": "PET-OMAD"}, "run_in": "PET-OMAD", "by_quantity": ["bulk modulus: PET-OMAD, Reuss's bound at 300 K, on a structure that the potential relaxed and DFT didn't", "Grüneisen parameter, linear thermal expansion: PET-OMAD, quasi-harmonic to first order, on a structure that the potential relaxed and DFT didn't, at 300 K", "heat capacity: PET-OMAD, quasi-harmonic to first order, at constant pressure, on a structure that the potential relaxed and DFT didn't, at 300 K"], "in_general": "The potential, not DFT, relaxes the crystal, whose phonons are calculated with it pulled and pushed. Grüneisen's relation gives the expansion, at the volume of 0 K. A potential's phonons can change erratically with strain. Which axis expands most is often wrong. The potential gives the forces and stresses. Our own scripts relax the crystal and take its compliance and force constants by finite differences, phonopy interpolates those, and the scripts sum over the modes.", "caveats": ["This first-order formula was chosen here over the full quasi-harmonic one because it matched measured expansions better, and this crystal may have been among those compared."]}, "values": {"mean_linear_thermal_expansion_at_300_K_by_a_learned_potential_in_10⁻⁶/K": 19.2, "mean_linear_thermal_expansion_from_300_to_1000_K_by_a_learned_potential_in_10⁻⁶/K": null, "mean_Grüneisen_parameter_at_300_K_by_a_learned_potential": 1.91, "thermal_pressure_coefficient_at_300_K_by_a_learned_potential_in_MPa/K": 4.08, "Reuss_bulk_modulus_at_300_K_by_a_learned_potential_in_GPa": "66.9 (and 74.4 at 0 K without vibrations)", "heat_capacity_at_constant_pressure_at_300_K_by_a_learned_potential_in_J/(K·mol_of_atoms)": 23.3, "thermal_expansion_along_a_at_300_K_by_a_learned_potential_in_10⁻⁶/K": 19.2, "thermal_expansion_along_b_at_300_K_by_a_learned_potential_in_10⁻⁶/K": 19.2, "thermal_expansion_along_c_at_300_K_by_a_learned_potential_in_10⁻⁶/K": 19.2}, "structure": {"cell": {"a": 5.204}, "sites": [["Mg", "4a", 0, 0, 0], ["S", "4b", 0.5, 0.5, 0.5]], "relaxed_in": "r²SCAN", "starting_structure": "a measured one from the Crystallography Open Database"}, "notes_on_the_results": {"notes": ["Thermal expansion, quasi-harmonic to first order, in the learned potential PET-OMAD, which learned PBEsol. The potential itself relaxed the crystal, to 17.35 Å³ per atom, and every value here is for that structure, which DFT didn't relax. The phonons are on a dense mesh, with the crystal pulled and pushed a little. It leaves out electrons, spins, defects, melting and other changes of phase, and any anharmonicity beyond the modes' shift with strain.", "At 300 K the mean linear coefficient is 19.2 × 10⁻⁶/K. The mean coefficient is 9.6 at 100 K, 17.0 at 200 K, 20.1 at 400 K, 20.5 at 500 K and 20.9 at 700 K. By 1000 K its mean length has changed by over 1.7%, beyond which this first-order theory isn't trusted. At face value, and if the crystal stays solid, it gives an average of 20.7 from 300 to 1000 K, which isn't counted as a result. The modes and the stiffness are kept as at 0 K, so a real crystal's coefficient usually rises further when hot.", "At 300 K the coefficient is the mean Grüneisen parameter, 1.91, times the heat capacity, 2.14 J/(K cm³), over three times the bulk modulus, 70.7 GPa by Reuss's bound, all at the volume that zero-point motion gives at 0 K. The first two multiply to the thermal pressure coefficient, by which the pressure rises at fixed volume: 4.08 MPa/K.", "The lowest third of the modes, at 151 cm⁻¹ on average and with 51% of their kinetic energy on S, have a Grüneisen parameter of 1.43, and add 5.1 × 10⁻⁶/K to the mean coefficient. For the middle third (224 cm⁻¹, 51% on S) those are 2.24 and 7.6, and for the highest (289 cm⁻¹, 51% on Mg) 2.08 and 6.6.", "Zero-point motion changes the static crystal's volume by +1.03%, and warming to 300 K by a further +1.07%. That takes the bulk modulus from the static crystal's 74.4 GPa to 66.9. The heat capacity at 300 K is 22.6 J/(K·mol of atoms) at constant volume, and 23.3 at constant pressure."]}, "run_times": {"this_calculation": ["The learned potential PET-OMAD, relaxation (2 atoms): 14 s on 4 vCPUs (AMD EPYC).", "The learned potential PET-OMAD, relaxation, and quasi-harmonic phonons in supercells (2-atom unit cell): 20 s on 4 vCPUs (AMD EPYC).", "Together these used 2.3 vCPU-minutes."]}}